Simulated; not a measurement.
{"formula": "Sr8V6O19", "space_group": "C2", "property": "band gap", "method": {"name": "HSE06, without phonons or spin–orbit coupling", "program": "dft", "known_error": "In our tests on seven magnetic oxides of Ti or V, HSE06's gap was 0.9 to 2.2 eV wider than the measured one."}, "notes": ["Whether the gap is direct is left open, since the calculated cell is nearly 2 copies of a smaller one, whose bands it folds together.", "HSE06 can hold up moments and open a false gap in a compound that is really a metal, as many with one d electron or a mixed valence are.", "The remaining notes are on the crystal's structure and ground state.", "r²SCAN+U can choose the wrong magnetic order, or give one to a crystal that really has none.", "With a U, an order of the d orbitals can distort a crystal far more than it really does."], "values": {"band_gap_eV": 1.27, "gap_type": null, "least_direct_gap_eV": null, "sizes_of_the_largest_moments_within_atomic_spheres_μB": {"V": 1.44}}, "structure": {"cell": {"a": 5.508, "b": 27.865, "c": 5.508, "beta": 90.47}, "sites": [["Sr", "2a", 0, 0, 0], ["Sr", "2a", 0, 0.1324, 0], ["Sr", "2a", 0, 0.7281, 0], ["Sr", "2a", 0, 0.8626, 0], ["Sr", "2b", 0, 0.229, 0.5], ["Sr", "2b", 0, 0.3627, 0.5], ["Sr", "2b", 0, 0.4995, 0.5], ["Sr", "2b", 0, 0.6303, 0.5], ["V", "2a", 0, 0.2924, 0], ["V", "2a", 0, 0.4273, 0], ["V", "2a", 0, 0.57, 0], ["V", "2b", 0, 0.0729, 0.5], ["V", "2b", 0, 0.7849, 0.5], ["V", "2b", 0, 0.9385, 0.5], ["O", "2a", 0, 0.2222, 0], ["O", "2a", 0, 0.3623, 0], ["O", "2a", 0, 0.4928, 0], ["O", "2a", 0, 0.64, 0], ["O", "2b", 0, 0.1413, 0.5], ["O", "2b", 0, 0.7193, 0.5], ["O", "2b", 0, 0.9994, 0.5], ["O", "4c", 0.2314, 0.7977, 0.7304], ["O", "4c", 0.2394, 0.5674, 0.2387], ["O", "4c", 0.2404, 0.9246, 0.7403], ["O", "4c", 0.2405, 0.9245, 0.2597], ["O", "4c", 0.247, 0.7938, 0.2519], ["O", "4c", 0.2483, 0.0669, 0.2524]], "relaxed_in": "r²SCAN+U (U = 1 eV on V)", "starting_structure": "a calculated one from the Materials Project"}, "ground_state": {"method": "r²SCAN+U", "program": "dft", "energy_above_hull_meV_per_atom": 6, "band_gap_eV": 0.32, "magnetic_order": "ferrimagnetic"}, "notes_on_the_results": {"notes": ["The remaining notes are on the crystal's structure and ground state.", "The crystal's relaxation began in space group Amm2 with 33 atoms in the primitive cell, and didn't keep that symmetry."]}, "run_times": {"this_property": ["HSE06 single point with band energies (33 atoms, 24 k-points, bands at 6 k-points, spin-polarised): 1.8 min on 32 vCPUs (AMD EPYC)."]}}